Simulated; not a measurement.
{"formula": "NaAuO2", "space_group": "Cmcm", "property": "surface energy and band edges", "of": {"face": "(1 1 0)", "termination": "Na, with 2 O at 0.55 Å beneath it as cut"}, "method": {"name": "r²SCAN on a slab, with HSE06 for the band edges that are marked so", "program": "dft", "known_error": "In our tests on ten faces, ionisation energies were on average 0.4 eV off in HSE06 and 0.8 in r²SCAN, and up to 1.1 and 1.7 too low (MgO), and seven faces' affinities 0.3 and 0.4 eV off on average, and up to 0.9 and 1.2; the surface energy is untested."}, "notes": ["The cut breaks 11.5 Na–O (2.52 Å) bonds per nm², for the two new faces together.", "The slab is bare and stoichiometric. A learned potential (PET-OMat) chose its cut and starting positions, from which r²SCAN relaxed it, with its middle held. A reconstruction may have been missed.", "The values leave out spin–orbit coupling.", "The remaining notes are on the crystal's structure and ground state.", "A real form can lie above another if it is made at high pressure or temperature. DFT can also misrank two forms, as r²SCAN puts rutile above anatase, and hcp Co above bcc.", "In our tests on compounds of Rh, Ir, Pd, Pt or Au with oxygen or a halogen, the gap in r²SCAN was typically 30 to 50% narrower than HSE06's, which may itself be too wide."], "structure": {"cell": {"a": 3.549, "b": 11.238, "c": 5.885}, "sites": [["Na", "4c", 0, 0.2163, 0.25], ["Au", "4c", 0, 0.4967, 0.25], ["O", "8f", 0, 0.3786, 0.5069]], "relaxed_in": "r²SCAN", "starting_structure": "a calculated one from the Materials Project", "slab": {"atoms": 48, "thickness_A": 20.3, "surface_cell": {"a": 5.89, "b": 5.89, "gamma": 90.0}}}, "values": {"surface_energy_J_per_m2": 0.24, "ionisation_energy_eV": 4.86, "electron_affinity_eV": 3.38, "ionisation_energy_hse06_eV": 5.68, "electron_affinity_hse06_eV": 2.87, "gap_at_face_eV": 1.48, "tensile_surface_stress_averaged_over_directions_N_per_m": -0.5, "outer_atoms_move_out_from_slab_middle_A": {"Na": -0.24}}, "ground_state": {"method": "r²SCAN", "program": "dft", "energy_above_hull_meV_per_atom": 51, "magnetic_order": "none"}, "notes_on_the_results": {"notes": ["The remaining notes are on the crystal's structure and ground state.", "The crystal lies 51 meV per atom above another structure of this formula, one built by analogy with a form of NaAuSe₂, in space group P2_1/c."]}, "run_times": {"this_property": ["The learned potential PET-OMat, first guess at the structure, which DFT may not use (8 atoms): 14 s on 4 vCPUs (Intel Xeon).", "The learned potential PET-OMat, screening and relaxations of candidate slabs, 3 runs (at most 128 atoms): from 46 s (1 face) to 7.0 min (13 faces) on 16 vCPUs (AMD EPYC), summing to 8.7 min.", "r²SCAN relaxation in a fixed cell, 6 runs (cell with vacuum): from 7 s (24 atoms, 15 k-points, 4 steps) to 42 s (72 atoms, 6 k-points, 4 steps) on 16 vCPUs (Intel Xeon), summing to 2.2 min.", "r²SCAN single point, 10 runs: from 7 s (8 atoms, 128 k-points) to 1.7 min (48 atoms, 8 k-points, cell with vacuum) on 4 vCPUs (Intel Xeon), summing to 8.5 min.", "r²SCAN single point, 2 runs (cell with vacuum): 30 s (72 atoms, 8 k-points) and 36 s (48 atoms, 16 k-points) on 16 vCPUs (Intel Xeon).", "r²SCAN single point with band energies, 3 runs (cell with vacuum): from 32 s (32 atoms, 24 k-points, bands at 37 k-points) to 83 s (72 atoms, 8 k-points, bands at 18 k-points) on 16 vCPUs (Intel Xeon), summing to 2.9 min.", "r²SCAN single point with band energies, 2 runs (8 atoms, bands at 1 k-point): 11 s (72 k-points) and 14 s (144 k-points) on 4 vCPUs (Intel Xeon).", "HSE06 single point with band energies (8 atoms, 144 k-points, bands at 2 k-points): 14 s on 16 vCPUs (Intel Xeon).", "HSE06 single point, 3 runs (cell with vacuum): from 34 s (24 atoms, 12 k-points) to 2.4 min (48 atoms, 6 k-points) on 16 vCPUs (Intel Xeon), summing to 3.9 min.", "Together these used 5.7 vCPU-hours.", "These runs were for 3 cuts of its faces together."]}}